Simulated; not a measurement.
{"material": "YRh₅ on ZnSe(001)", "family": "metallic compounds on III–V and II–VI semiconductors", "design": {"semiconductor": "ZnSe", "face": "(001)", "contact": "YRh5"}, "name": "YRh₅ on ZnSe(001)", "semiconductor": "ZnSe", "semiconductor_face": "(001)", "contact": "YRh5", "contact_structure": "relaxed from COD 1523668", "contact_space_group": "P6/mmm", "spin": "none, so any magnetic order is left out", "terminating_element": null, "segregated_element": null, "method": "Periodic cells of alternating semiconductor and contact, each with two interfaces and its own orientation of the contact, which takes the strain. The learned potential PET-MAD chose each cell's endings and arrangement. Our DFT code then relaxed all but the semiconductor's middle in r²SCAN (PAW, 480 eV). A barrier joins r²SCAN's Fermi level to the bulk's HSE06 band edges through the electrostatic potential in that middle, with spin–orbit coupling in the valence edge. It and the interface energy are means of the cell's two interfaces. The interface energy is against the bulk semiconductor and the strained contact, whose strain energy is the learned potential's, at the chemical potentials given, which are in the middle of any range that is left free, and against the pure element for any added atoms. That with no reservoir has each cell at the potentials that favour it least, of those that the two crystals allow. A relaxation has settled once its forces are under 0.12 eV/Å and the next step promises under 0.03 eV, or once they are under 0.35 eV/Å and two steps have gained under 0.03 eV.", "check_against_measurements": {"summary": "This method failed its comparison with measurements on such contacts. Against 47 published barriers of cleanly laid contacts on III–V crystals, nearly all pure metals and two on an antimony-covered face, it was 0.30 eV off (root mean square), and 0.19 eV too low on average. The difference between two contacts on one crystal was 0.22 eV off, which is worse than the 0.17 eV of predicting none, though the difference between two semiconductors under one metal did beat that. These compounds, the ordered alloys and interface energies are unchecked. So these values are this method's, and aren't known to be a real contact's.", "properties": {}}, "notes": ["every interface is clean and at 0 K; the search lets the outer 3 to 4 Å of each crystal mix, which for a reactive metal can take up most or all of the contact, as that may be only 11 Å thick", "the search is short and can miss the lowest arrangement, and the barriers have no image lowering or band bending", "the k-mesh is shifted to leave out the zone's centre, so states at a band's very edge aren't sampled; a negative barrier means that the Fermi level lies in the band, and its size is rough", "VASP supplied the band edges' small steps from the k-mesh to the true extrema, and the spin–orbit shift", "the comparison with measurements above has no II–VI crystal; in a separate one, electron barriers on ZnS, ZnTe and CdTe were nearly 0.4 eV too low"], "caution": "Some of these results are doubtful; see the notes after them.", "electron_barrier_eV": 1.02, "hole_barrier_eV": 1.27, "hse06_band_gap_eV": 2.29, "interface_energy_J_per_m2": -0.59, "interface_energy_with_no_reservoir_J_per_m2": 0.42, "values_are": "means over the cells", "cells_without_a_result": 0, "barrier_standard_error_eV": 0.22, "barrier_standard_error_is": "from the difference between a cell's two interfaces", "chemical_potentials_against_the_elements_eV": {"Zn": -0.85, "Se": -0.85, "Y": -0.98, "Rh": -0.2}, "cells": [{"contact_face": "(11-20)", "contact_strains_percent": [4.5, -0.2], "area_angstrom2": 80.3, "formula": "Rh50Se45Y16Zn40", "electron_barrier_eV": 1.02, "hole_barrier_eV": 1.27, "interface_energy_J_per_m2": -0.59, "rough_electron_barriers_at_the_semiconductors_upper_and_lower_faces_from_the_field_in_its_middle_eV": [0.8, 1.25], "k_mesh": [4, 4, 1], "largest_force_eV_per_angstrom": 0.104, "relaxation_settled": true, "thickest_mixed_layer_angstrom": 3.6, "contact_atoms": 66, "contact_atoms_over_3.6_angstrom_from_the_semiconductors": 38, "structure_from_the_learned_potential": {"lattice_angstrom": [[4.007, 8.015, 0.0], [-8.015, 4.007, 0.0], [-2.376, -1.677, 38.683]], "species": ["Rh", "Rh", "Y", "Rh", "Rh", "Rh", "Rh", "Rh", "Y", "Zn", "Rh", "Rh", "Rh", "Zn", "Y", "Y", "Rh", "Se", "Rh", "Se", "Y", "Se", "Se", "Se", "Zn", "Y", "Zn", "Zn", "Se", "Se", "Se", "Se", "Se", "Zn", "Zn", "Zn", "Zn", "Zn", "Se", "Se", "Se", "Se", "Se", "Zn", "Zn", "Zn", "Zn", "Zn", "Se", "Se", "Se", "Se", "Se", "Zn", "Zn", "Zn", "Zn", "Zn", "Se", "Se", "Se", "Se", "Se", "Zn", "Zn", "Zn", "Zn", "Zn", "Se", "Se", "Se", "Se", "Se", "Zn", "Zn", "Zn", "Zn", "Zn", "Se", "Se", "Se", "Se", "Se", "Zn", "Zn", "Zn", "Zn", "Zn", "Se", "Se", "Se", "Se", "Se", "Zn", "Zn", "Zn", "Zn", "Se", "Se", "Y", "Se", "Se", "Zn", "Se", "Y", "Rh", "Rh", "Rh", "Y", "Y", "Rh", "Rh", "Rh", "Rh", "Rh", "Rh", "Rh", "Rh", "Y", "Rh", "Rh", "Y", "Rh", "Rh", "Rh", "Rh", "Rh", "Y", "Y", "Rh", "Rh", "Rh", "Rh", "Rh", "Rh", "Rh", "Rh", "Rh", "Rh", "Y", "Y", "Rh", "Rh", "Rh", "Rh", "Rh", "Rh", "Rh", "Rh", "Rh", "Rh"], "cartesian_positions_angstrom": [[1.936, 4.126, -15.284], [-5.372, 2.822, -15.393], [-2.502, 2.393, -15.123], [-3.715, 9.507, -15.23], [-5.887, 5.444, -15.251], [-3.366, 6.865, -14.991], [0.583, 7.883, -15.228], [-0.326, 0.241, -15.131], [-0.794, 5.461, -15.057], [2.244, 6.318, -13.987], [-3.845, 4.588, -13.801], [-1.641, 8.553, -13.864], [0.196, 2.544, -13.657], [2.434, 8.547, -12.948], [-4.923, 7.473, -12.828], [-6.535, 3.583, -12.972], [0.285, 7.146, -12.535], [0.046, 9.65, -12.324], [-2.275, 6.234, -12.369], [0.367, 4.696, -12.219], [-1.998, 3.443, -11.366], [-3.765, 9.628, -11.336], [-4.289, 5.149, -11.301], [0.057, 1.471, -11.298], [-1.706, 8.242, -10.97], [1.825, 6.358, -10.332], [-2.05, 6.058, -9.745], [-6.146, 5.833, -9.515], [-1.972, 3.975, -8.556], [1.975, 4.033, -8.586], [-6.043, 3.742, -8.495], [-1.947, 8.105, -8.465], [1.991, 8.306, -8.467], [-4.081, 3.997, -7.116], [-4.022, 8.03, -7.108], [0.003, 3.992, -7.067], [4.006, 7.999, -7.101], [0.071, 8.016, -7.048], [0.003, 10.033, -5.645], [-4.002, 6.014, -5.704], [-4.025, 10.004, -5.665], [0.008, 1.999, -5.663], [0.002, 5.995, -5.666], [2.004, 6.011, -4.25], [-2.004, 2.004, -4.25], [-2.004, 6.011, -4.25], [-2.004, 10.018, -4.25], [-6.011, 6.011, -4.25], [2.004, 8.014, -2.834], [-2.004, 4.007, -2.834], [-2.004, 8.014, -2.834], [-6.011, 4.007, -2.834], [-6.011, 8.014, -2.834], [-4.007, 8.014, -1.417], [0.0, 0.0, -1.417], [0.0, 4.007, -1.417], [0.0, 8.014, -1.417], [-4.007, 4.007, -1.417], [-4.007, 10.018, 0.0], [0.0, 2.004, 0.0], [0.0, 6.011, 0.0], [0.0, 10.018, 0.0], [-4.007, 6.011, 0.0], [-2.004, 6.011, 1.417], [-2.004, 10.018, 1.417], [-6.011, 6.011, 1.417], [2.004, 6.011, 1.417], [-2.004, 2.004, 1.417], [-2.004, 8.014, 2.834], [-6.011, 4.007, 2.834], [-6.011, 8.014, 2.834], [2.004, 8.014, 2.834], [-2.004, 4.007, 2.834], [0.0, 4.007, 4.25], [0.0, 8.014, 4.25], [-4.007, 4.007, 4.25], [-4.007, 8.014, 4.25], [0.0, 0.0, 4.25], [0.028, 6.018, 5.688], [0.009, 10.0, 5.684], [-4.049, 6.026, 5.669], [-4.031, 10.013, 5.673], [-0.004, 2.004, 5.694], [-2.023, 6.072, 6.992], [-2.019, 9.991, 7.039], [-2.003, 1.842, 7.117], [-6.03, 6.057, 7.118], [2.02, 6.109, 7.148], [-1.969, 4.028, 8.34], [-6.036, 3.98, 8.444], [-2.059, 7.999, 8.54], [-5.961, 8.071, 8.594], [2.142, 7.988, 8.664], [-3.929, 3.991, 9.658], [-0.08, 4.184, 9.794], [0.038, 7.894, 9.793], [-3.967, 7.848, 10.043], [-0.11, 2.128, 11.118], [-0.11, 10.04, 11.305], [-6.614, 3.705, 11.226], [-0.25, 6.029, 11.447], [-4.306, 5.743, 11.463], [1.913, 8.815, 12.225], [-3.749, 9.202, 12.242], [1.732, 3.874, 12.562], [1.164, 6.686, 13.404], [-4.277, 11.44, 13.429], [-5.936, 5.063, 13.522], [-2.98, 3.964, 13.429], [-1.284, 8.143, 13.543], [-0.473, 2.285, 13.584], [-4.157, 6.846, 14.51], [-0.084, 4.702, 14.55], [-2.262, 10.81, 14.754], [2.022, 8.639, 14.853], [-4.509, 4.5, 15.677], [-2.128, 5.804, 15.801], [-1.726, 3.049, 15.776], [-5.112, 9.7, 15.8], [0.265, 7.034, 15.89], [-0.113, 9.815, 15.731], [-7.089, 5.828, 16.049], [-2.459, 8.447, 16.027], [-0.154, 4.725, 17.096], [1.717, 8.923, 17.335], [-4.179, 6.768, 17.058], [-1.975, 10.8, 17.249], [-3.079, 3.942, 18.285], [-1.071, 7.862, 18.482], [-0.536, 2.474, 18.586], [1.602, 6.424, 18.278], [-5.766, 5.108, 18.582], [-3.884, 9.162, 18.371], [-6.171, 7.738, 18.457], [-4.134, 11.848, 18.278], [-4.11, 6.869, 19.678], [-2.331, 10.781, 19.773], [-0.11, 4.913, 19.622], [1.959, 8.601, 19.851], [-7.111, 5.737, 21.014], [-5.231, 9.781, 20.938], [-4.413, 4.446, 20.808], [-2.408, 8.451, 21.04], [-1.822, 3.107, 20.866], [0.084, 7.203, 21.131], [-2.141, 5.77, 20.892], [-0.135, 9.86, 20.784], [-0.074, 4.722, 22.138], [1.73, 8.965, 22.407], [-4.107, 6.723, 22.268], [-2.034, 10.993, 22.316]]}, "structure_relaxed_in_r2scan": {"lattice_angstrom": [[4.007, 8.015, 0.0], [-8.015, 4.007, 0.0], [-2.361, -1.678, 38.706]], "species": ["Rh", "Rh", "Y", "Rh", "Rh", "Rh", "Rh", "Rh", "Y", "Zn", "Rh", "Rh", "Rh", "Zn", "Y", "Y", "Rh", "Se", "Rh", "Se", "Y", "Se", "Se", "Se", "Zn", "Y", "Zn", "Zn", "Se", "Se", "Se", "Se", "Se", "Zn", "Zn", "Zn", "Zn", "Zn", "Se", "Se", "Se", "Se", "Se", "Zn", "Zn", "Zn", "Zn", "Zn", "Se", "Se", "Se", "Se", "Se", "Zn", "Zn", "Zn", "Zn", "Zn", "Se", "Se", "Se", "Se", "Se", "Zn", "Zn", "Zn", "Zn", "Zn", "Se", "Se", "Se", "Se", "Se", "Zn", "Zn", "Zn", "Zn", "Zn", "Se", "Se", "Se", "Se", "Se", "Zn", "Zn", "Zn", "Zn", "Zn", "Se", "Se", "Se", "Se", "Se", "Zn", "Zn", "Zn", "Zn", "Se", "Se", "Y", "Se", "Se", "Zn", "Se", "Y", "Rh", "Rh", "Rh", "Y", "Y", "Rh", "Rh", "Rh", "Rh", "Rh", "Rh", "Rh", "Rh", "Y", "Rh", "Rh", "Y", "Rh", "Rh", "Rh", "Rh", "Rh", "Y", "Y", "Rh", "Rh", "Rh", "Rh", "Rh", "Rh", "Rh", "Rh", "Rh", "Rh", "Y", "Y", "Rh", "Rh", "Rh", "Rh", "Rh", "Rh", "Rh", "Rh", "Rh", "Rh"], "cartesian_positions_angstrom": [[1.897, 4.159, -15.283], [-5.482, 2.897, -15.405], [-2.507, 2.459, -15.058], [-3.748, 9.44, -15.269], [-5.862, 5.528, -15.211], [-3.323, 6.844, -15.081], [0.688, 7.971, -15.242], [-0.209, 0.188, -15.111], [-0.758, 5.515, -15.167], [2.275, 6.317, -13.964], [-3.887, 4.61, -13.777], [-1.617, 8.609, -13.952], [0.17, 2.534, -13.646], [2.443, 8.564, -12.993], [-4.834, 7.453, -12.884], [-6.506, 3.52, -12.931], [0.27, 7.173, -12.594], [0.024, 9.633, -12.278], [-2.196, 6.182, -12.291], [0.392, 4.695, -12.306], [-1.968, 3.452, -11.324], [-3.807, 9.614, -11.288], [-4.257, 5.136, -11.302], [0.056, 1.46, -11.298], [-1.737, 8.264, -10.989], [1.767, 6.333, -10.36], [-2.043, 6.053, -9.71], [-6.139, 5.847, -9.527], [-1.991, 3.962, -8.516], [1.972, 4.034, -8.574], [-6.035, 3.754, -8.488], [-1.94, 8.106, -8.458], [1.989, 8.25, -8.462], [-4.09, 4.008, -7.096], [-4.02, 8.036, -7.106], [0.003, 3.984, -7.061], [4.003, 7.993, -7.111], [0.078, 8.01, -7.038], [0.002, 10.032, -5.64], [-4.005, 6.024, -5.689], [-4.021, 10.008, -5.658], [0.005, 1.989, -5.658], [0.001, 5.99, -5.655], [2.004, 6.011, -4.25], [-2.004, 2.004, -4.25], [-2.004, 6.011, -4.25], [-2.004, 10.018, -4.25], [-6.011, 6.011, -4.25], [2.004, 8.014, -2.834], [-2.004, 4.007, -2.834], [-2.004, 8.014, -2.834], [-6.011, 4.007, -2.834], [-6.011, 8.014, -2.834], [-4.007, 8.014, -1.417], [0.0, 0.0, -1.417], [0.0, 4.007, -1.417], [0.0, 8.014, -1.417], [-4.007, 4.007, -1.417], [-4.007, 10.018, 0.0], [0.0, 2.004, 0.0], [0.0, 6.011, 0.0], [0.0, 10.018, 0.0], [-4.007, 6.011, 0.0], [-2.004, 6.011, 1.417], [-2.004, 10.018, 1.417], [-6.011, 6.011, 1.417], [2.004, 6.011, 1.417], [-2.004, 2.004, 1.417], [-2.004, 8.014, 2.834], [-6.011, 4.007, 2.834], [-6.011, 8.014, 2.834], [2.004, 8.014, 2.834], [-2.004, 4.007, 2.834], [0.0, 4.007, 4.25], [0.0, 8.014, 4.25], [-4.007, 4.007, 4.25], [-4.007, 8.014, 4.25], [0.0, 0.0, 4.25], [0.05, 6.017, 5.672], [0.014, 10.004, 5.675], [-4.047, 6.02, 5.662], [-4.015, 10.017, 5.664], [0.018, 2.001, 5.68], [-2.006, 6.064, 6.97], [-2.008, 10.023, 7.051], [-1.99, 1.83, 7.094], [-6.023, 6.028, 7.138], [2.038, 6.106, 7.146], [-1.942, 4.012, 8.313], [-6.036, 3.978, 8.492], [-2.028, 8.002, 8.483], [-5.941, 8.058, 8.577], [2.167, 7.994, 8.638], [-3.893, 4.012, 9.642], [-0.064, 4.173, 9.78], [0.06, 7.884, 9.747], [-3.919, 7.827, 9.996], [-0.062, 2.135, 11.162], [-0.094, 10.031, 11.251], [-6.542, 3.762, 11.342], [-0.254, 6.051, 11.372], [-4.213, 5.763, 11.43], [1.915, 8.826, 12.212], [-3.698, 9.201, 12.153], [1.75, 3.953, 12.48], [1.095, 6.673, 13.371], [-4.326, 11.365, 13.41], [-6.114, 5.135, 13.668], [-3.098, 3.896, 13.484], [-1.295, 8.132, 13.545], [-0.502, 2.314, 13.6], [-4.201, 6.837, 14.435], [-0.094, 4.694, 14.529], [-2.258, 10.789, 14.69], [1.955, 8.631, 14.817], [-4.577, 4.52, 15.709], [-2.158, 5.788, 15.777], [-1.762, 3.081, 15.814], [-5.217, 9.601, 15.762], [0.17, 7.104, 15.924], [-0.125, 9.838, 15.798], [-7.193, 5.797, 16.144], [-2.478, 8.449, 16.018], [-0.144, 4.76, 17.088], [1.77, 8.874, 17.28], [-4.206, 6.774, 17.023], [-2.114, 10.846, 17.179], [-3.13, 3.87, 18.335], [-1.099, 7.87, 18.517], [-0.583, 2.508, 18.604], [1.64, 6.408, 18.276], [-5.712, 5.089, 18.554], [-3.937, 9.204, 18.302], [-6.19, 7.702, 18.497], [-4.112, 11.918, 18.447], [-4.017, 6.89, 19.607], [-2.254, 10.678, 19.738], [-0.122, 4.96, 19.608], [1.849, 8.61, 19.843], [-7.156, 5.678, 21.032], [-5.248, 9.739, 20.911], [-4.522, 4.517, 20.848], [-2.358, 8.44, 21.113], [-1.732, 3.064, 20.896], [0.033, 7.229, 21.19], [-2.17, 5.68, 20.918], [-0.104, 9.951, 20.92], [-0.012, 4.746, 22.154], [1.75, 8.901, 22.406], [-4.103, 6.774, 22.232], [-2.102, 10.978, 22.311]]}}], "notes_on_the_results": {"notes": ["in cell 1 the two interfaces together are rich in the semiconductor's anions, as the search could choose among a face's endings and add atoms; a real contact with fewer to draw on could have another barrier", "in its cell the two crystals have mixed, so the interface isn't abrupt: the barrier there is that of the mixed layer found, and not of the contact's own crystal and face, and the interface energy includes the heat of that reaction, as far as this thin cell and short search let it go", "the search could add or remove atoms at the chemical potentials given, as if from a reservoir, and the interface energy includes what that gained; had the two crystals been their only source, with pure elements left over, the same cells would give 0.42 J/m², or less if those elements reacted in turn", "the calculated gap is 0.2 to 0.4 eV narrower than the measured one"]}, "run_times": ["structure search with the learned potential PET-MAD (151 atoms): 906 s on 16 vCPUs (AMD EPYC).", "r²SCAN relaxation in our DFT code (151 atoms): 626 s on 16 vCPUs (AMD EPYC).", "r²SCAN single point in our DFT code (151 atoms): 486 s on 60 vCPUs (AMD EPYC)."]}